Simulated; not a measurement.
{"formula": "YFeO3", "space_group": "Pnma", "property": "the electronic and static permittivities, Born charges and optical vibrations at Γ", "method": {"name": "the dielectric response, starting from the crystal as relaxed in r²SCAN+rVV10", "program": "our DFT code", "run_in": "r²SCAN+rVV10, with HSE06's ε∞", "as_run": ["Our DFT code calculated the vibrations at Γ and the Born charges in r²SCAN+rVV10, from the forces and the Berry phases with atoms moved, for the relaxed crystal, in its magnetic order. Perturbation theory here doesn't take that functional with spin, so the electronic permittivity is HSE06's, on the same structure. In our tests HSE06's electronic permittivity was 5% below the measured one in MnO, and 7 to 25% below PBEsol+U's in four oxides."], "by_quantity": ["birefringence: HSE06, on the structure from r²SCAN+rVV10, of the electrons alone, at long wavelengths; in size", "electronic permittivity: HSE06, on the structure from r²SCAN+rVV10", "refractive index: HSE06, on the structure from r²SCAN+rVV10, of the electrons alone, at long wavelengths"], "in_general": "Perturbation theory gives the electronic permittivity and, except in most magnets, the Born charges. Where it can't take the ground state's functional, another stands in. Harmonic vibrations give the ions' part. Against measurements, r²SCAN's electronic permittivity was typically 5% off (HSE06's 2%), at worst 31% high or 66% low, and the top frequency 3%. Across 120 crystals, r²SCAN's static permittivity was typically 4% off below 20, and 21% above. Our DFT code gives the electrons' response and force constants. A repeat uses VASP. Our own scripts take slopes where runs give only forces or Berry phases, impose symmetry and sum rules, find the modes, and apply Gonze and Lee's formulas."}, "notes": ["Our DFT code calculated the vibrations at Γ and the Born charges in r²SCAN+rVV10, from the forces and the Berry phases with atoms moved, for the relaxed crystal, in its magnetic order. Perturbation theory here doesn't take that functional with spin, so the electronic permittivity is HSE06's, on the same structure. In our tests HSE06's electronic permittivity was 5% below the measured one in MnO, and 7 to 25% below PBEsol+U's in four oxides."], "structure": {"cell": {"a": 5.591, "b": 7.574, "c": 5.253}, "sites": [["Y", "4c", 0.0704, 0.25, 0.4809], ["Fe", "4a", 0, 0, 0], ["O", "4c", 0.4611, 0.25, 0.611], ["O", "8d", 0.1953, 0.5569, 0.692]], "relaxed_in": "r²SCAN+rVV10", "starting_structure": "a measured one from the Crystallography Open Database"}, "values": {"electronic_permittivity": "4.96 (in HSE06, on the structure from r²SCAN+rVV10)", "static_permittivity": 27.7, "refractive_index": "2.228 (in HSE06, on the structure from r²SCAN+rVV10)", "birefringence": "0.05 (in HSE06, on the structure from r²SCAN+rVV10)", "lowest_optical_vibration_at_Γ_in_cm⁻¹": "98 (in r²SCAN+rVV10)", "highest_vibration_at_Γ_without_the_longitudinal_shift_in_cm⁻¹": "633 (in r²SCAN+rVV10)", "highest_vibration_at_Γ_with_the_longitudinal_shift_in_cm⁻¹": 696}, "notes_on_the_results": {"notes": ["Electronic permittivity ε∞, with the ions held: 5.08 along a, 4.86 along b and 4.95 along c, with a mean of 4.96. Well below the gap and above the vibrations, the mean gives a refractive index of 2.228, and the birefringence is 0.050.", "Born charges in e, as means over directions: Y +3.84, Fe +4.31, O1 −2.73 (principal values −3.43, −2.77 and −1.99), O2 −2.71 (principal values −3.56, −2.39 and −2.18).", "Static permittivity, with the ions free and the cell held: 26.6 along a, 28.5 along b and 27.9 along c, with a mean of 27.7. Of the 22.7 that the ions add to the mean, 3.98 comes from the vibration at 241 cm⁻¹ (kinetic energy 60% Fe and 37% O), 3.15 from that at 173 cm⁻¹ (46% O, 39% Y and 15% Fe) and 2.67 from that at 241 cm⁻¹ (54% O, 30% Fe and 16% Y). The lowest vibration that adds 0.1 or more is at 134 cm⁻¹ (62% Y and 33% Fe), and adds 0.15. The polar vibrations' mean frequency, weighted by what each adds and taken over inverse squares, is 237 cm⁻¹.", "Optical vibrations at Γ, without the longitudinal shift, run from 98 to 633 cm⁻¹, and number 57. The lowest one's kinetic energy is 63% Y, 20% O and 17% Fe, and the highest one's 100% O. With the field that a long polar wave brings, the highest frequency in any direction is 696 cm⁻¹, and that vibration's kinetic energy is 78% O and 14% Fe.", "For comparison, the crystal was relaxed again and calculated wholly in PBEsol, with a U of 3.5 eV on Fe, without dispersion forces. Its volume there is 0.3% larger. That gives a mean electronic permittivity of 6.41 and a static one of 27.5, with the lowest vibration at 91 cm⁻¹."]}, "run_times": {"this_calculation": ["Our DFT code, r²SCAN+rVV10 finite-difference Γ-point phonons with their ground state (20 atoms, 72 k-points, spin-polarised): 23 min on 16 vCPUs (Intel Xeon).", "Our DFT code, r²SCAN+rVV10 single point with Berry-phase polarisation, 18 runs (20 atoms, 144 k-points, spin-polarised): 97 s to 4.5 min each on 16 vCPUs, summing to 51 min.", "Our DFT code, HSE06 single point (20 atoms, 24 k-points, spin-polarised): 2.4 min on 16 vCPUs (Intel Xeon).", "Our DFT code, HSE06 DFPT permittivity and Born charges with their ground state (20 atoms, 24 k-points, spin-polarised): 15 min on 32 vCPUs (Intel Xeon).", "Our DFT code, PBEsol+U single point (20 atoms, 54 k-points, spin-polarised): 13 s on 4 vCPUs (AMD EPYC).", "Our DFT code, PBEsol+U single point (20 atoms, 180 k-points, spin-polarised): 11 s on 16 vCPUs (AMD EPYC).", "Our DFT code, PBEsol+U relaxation (20 atoms, 54 k-points, spin-polarised, 6 steps): 32 s on 16 vCPUs (AMD EPYC).", "Our DFT code, PBEsol+U single point with band energies, 2 runs (20 atoms, 180 k-points, spin-polarised): 25 s (bands at 5 k-points) and 57 s (bands at 102 k-points) on 16 vCPUs (Intel Xeon).", "Our DFT code, PBEsol+U DFPT Γ-point phonons, permittivity and Born charges with their ground state (20 atoms, 72 k-points, 288-point k-mesh for the field's response in a reduced basis, spin-polarised): 17 min on 16 vCPUs (AMD EPYC).", "Together these used 33 vCPU-hours."]}}